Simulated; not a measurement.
{"series": "Exchange of Et in GaEt3 with a co-reactant, in the gas", "what_changes": "the co-reactant", "about": "These values are gathered from the members' own records, and the series may have further members that aren't given here. A pair of members is compared in the methods that have both. The methods disagree on it if two put it in opposite orders, each by more than any stated margin, and it's otherwise too close to tell if one is within that margin. Signs are counted likewise. A percentage is null where the mean size is within the margin. Agreement between methods doesn't show that they're right.", "quantities": [{"quantity": "the reaction's enthalpy at 298 K, in kJ/mol", "methods_and_checks": ["Single points, in Gaussian bases, on PBE0-D3(BJ) structures, with shared vibrational and spin–orbit terms. CCSD(T) is in a triple-zeta basis, with MP2's correction to quadruple zeta. A member may never have been made. The check that follows covers only the members that are marked as within it. On 30 measured exchange enthalpies (nearly all the mean, per ligand, of replacing all of a centre's halides, methyls or hydrides with HF or water), ωB97M-V is off by a mean of 5 kJ/mol (11%), and passes the marks that were set beforehand."], "members": [{"member": "HF, which leaves F on the centre and gives H–Et", "note": "It's within the check.", "ωB97M-V": -128.1, "PBE0-D3(BJ)": -123.8, "r²SCAN-D4": -136.7, "ωB97M(2)": -129.8, "CCSD(T)": -122.7}, {"member": "NH3, which leaves NH2 on the centre and gives H–Et", "ωB97M-V": -69.8, "PBE0-D3(BJ)": -67.8, "r²SCAN-D4": -73.7, "ωB97M(2)": -73.0, "CCSD(T)": -72.3}, {"member": "H2O, which leaves OH on the centre and gives H–Et", "ωB97M-V": -88.5, "PBE0-D3(BJ)": -85.8, "r²SCAN-D4": -95.8, "ωB97M(2)": -92.5, "CCSD(T)": -89.2}, {"member": "H2S, which leaves SH on the centre and gives H–Et", "ωB97M-V": -121.8, "PBE0-D3(BJ)": -127.0, "r²SCAN-D4": -129.8, "ωB97M(2)": -124.8, "CCSD(T)": -122.7}], "agreement": {"margin": 4.0, "all methods": {"on_each_member's_sign": {"agree": 4, "disagree": 0}, "on_each_pair's_order": {"agree": 5, "disagree": 0, "too_close_to_tell": 1}}, "PBE0-D3(BJ) against ωB97M-V": {"on_each_member's_sign": {"agree": 4, "disagree": 0}, "on_each_pair's_order": {"agree": 5, "disagree": 0, "too_close_to_tell": 1}, "mean_difference": 0.95, "mean_absolute_difference_as_percent_of_the_mean_size": 3.5, "mean_absolute_difference_in_changes_between_members_as_percent_of_their_mean_size": 14.0}, "r²SCAN-D4 against ωB97M-V": {"on_each_member's_sign": {"agree": 4, "disagree": 0}, "on_each_pair's_order": {"agree": 6, "disagree": 0}, "mean_difference": -6.95, "mean_absolute_difference_as_percent_of_the_mean_size": 6.8, "mean_absolute_difference_in_changes_between_members_as_percent_of_their_mean_size": 7.1}, "ωB97M(2) against ωB97M-V": {"on_each_member's_sign": {"agree": 4, "disagree": 0}, "on_each_pair's_order": {"agree": 6, "disagree": 0}, "mean_difference": -2.98, "mean_absolute_difference_as_percent_of_the_mean_size": 2.9, "mean_absolute_difference_in_changes_between_members_as_percent_of_their_mean_size": 3.4}, "CCSD(T) against ωB97M-V": {"on_each_member's_sign": {"agree": 4, "disagree": 0}, "on_each_pair's_order": {"agree": 5, "disagree": 0, "too_close_to_tell": 1}, "mean_difference": 0.325, "mean_absolute_difference_as_percent_of_the_mean_size": 2.3, "mean_absolute_difference_in_changes_between_members_as_percent_of_their_mean_size": 11.5}}}, {"quantity": "the saddle point's enthalpy over the separate reactants at 298 K, in kJ/mol", "methods_and_checks": ["Single points, in Gaussian bases, on PBE0-D3(BJ) structures, with shared vibrational and spin–orbit terms. CCSD(T) is in a triple-zeta basis, with MP2's correction to quadruple zeta. A member may never have been made. The check that follows covers only the members that are marked as within it. A check on 9 measured activation energies (of β-hydride elimination from alkyls of B, Al and Ga, and of the decay of SiH4, Si2H6 and GeH4) missed its marks, as only 5 gave a saddle in PBE0. With ωB97M-V added for such saddles, 9 of the same cases give one, and ωB97M-V is off by a mean of 10 kJ/mol (6.3%), and most on Si2H6, whose saddle lies under its products. Its changes between like molecules are 83% off, and too few are clear for a verdict. Any complex of the two reactants isn't calculated here. Where a Lewis acid meets a base such as NH3 or H2O, the barrier from their complex can be higher by 100 kJ/mol or more."], "members": [{"member": "HF, which leaves F on the centre and gives H–Et", "ωB97M-V": 9.6, "PBE0-D3(BJ)": 4.4, "r²SCAN-D4": -9.0, "ωB97M(2)": 13.7, "CCSD(T)": 18.3}, {"member": "NH3, which leaves NH2 on the centre and gives H–Et", "ωB97M-V": 68.3, "PBE0-D3(BJ)": 55.6, "r²SCAN-D4": 49.4, "ωB97M(2)": 69.1, "CCSD(T)": 68.1}, {"member": "H2O, which leaves OH on the centre and gives H–Et", "ωB97M-V": 42.7, "PBE0-D3(BJ)": 34.2, "r²SCAN-D4": 22.6, "ωB97M(2)": 44.0, "CCSD(T)": 45.3}, {"member": "H2S, which leaves SH on the centre and gives H–Et", "ωB97M-V": 43.8, "PBE0-D3(BJ)": 21.6, "r²SCAN-D4": 15.9, "ωB97M(2)": 43.6, "CCSD(T)": 41.6}], "agreement": {"margin": 4.0, "all methods": {"on_each_member's_sign": {"agree": 3, "disagree": 1}, "on_each_pair's_order": {"agree": 5, "disagree": 0, "too_close_to_tell": 1}}, "PBE0-D3(BJ) against ωB97M-V": {"on_each_member's_sign": {"agree": 4, "disagree": 0}, "on_each_pair's_order": {"agree": 5, "disagree": 0, "too_close_to_tell": 1}, "mean_difference": -12.1, "mean_absolute_difference_as_percent_of_the_mean_size": 29.6, "mean_absolute_difference_in_changes_between_members_as_percent_of_their_mean_size": 31.2}, "r²SCAN-D4 against ωB97M-V": {"on_each_member's_sign": {"agree": 3, "disagree": 1}, "on_each_pair's_order": {"agree": 5, "disagree": 0, "too_close_to_tell": 1}, "mean_difference": -21.4, "mean_absolute_difference_as_percent_of_the_mean_size": 52.0, "mean_absolute_difference_in_changes_between_members_as_percent_of_their_mean_size": 16.4}, "ωB97M(2) against ωB97M-V": {"on_each_member's_sign": {"agree": 4, "disagree": 0}, "on_each_pair's_order": {"agree": 5, "disagree": 0, "too_close_to_tell": 1}, "mean_difference": 1.5, "mean_absolute_difference_as_percent_of_the_mean_size": 3.9, "mean_absolute_difference_in_changes_between_members_as_percent_of_their_mean_size": 7.6}, "CCSD(T) against ωB97M-V": {"on_each_member's_sign": {"agree": 4, "disagree": 0}, "on_each_pair's_order": {"agree": 5, "disagree": 0, "too_close_to_tell": 1}, "mean_difference": 2.22, "mean_absolute_difference_as_percent_of_the_mean_size": 8.3, "mean_absolute_difference_in_changes_between_members_as_percent_of_their_mean_size": 20.0}}}]}